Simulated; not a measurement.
{"formula": "HfPd6Cu", "space_group": "P4/mmm", "property": "electric field gradients and quadrupole couplings", "method": {"name": "r²SCAN", "program": "our DFT code", "known_error": "In our tests on 74 crystals, 83 quadrupole couplings of various elements lay typically 10% from the measured ones, and within 25% four times in five, though small ones can be far off."}, "notes": ["The gradients are for atoms at rest. Vzz is the tensor's principal value of largest size. A coupling is the size of eQVzz/h, for the isotope's tabulated quadrupole moment Q (Stone, IAEA, INDC(NDS)-0833, 2021). A site's number counts its element's sites in the structure's order.", "Spin–orbit coupling is left out, which can move the gradients at and beside Hf. In our tests it moved some heavy elements' by next to nothing, and Bi's in Bi₂Se₃ by over half."], "caution": "Some of these results are doubtful; see the notes after them.", "structure": {"cell": {"a": 5.553, "c": 3.903}, "sites": [["Hf", "1a", 0, 0, 0], ["Pd", "2f", 0, 0.5, 0], ["Pd", "4k", 0.2535, 0.2535, 0.5], ["Cu", "1c", 0.5, 0.5, 0]], "relaxed_in": "r²SCAN", "starting_structure": "a calculated one from the Alexandria database"}, "values": {"sites": {"Hf": {"Vzz_1e21_V_per_m2": -5.96, "asymmetry": 0.0, "isotope": "177Hf", "quadrupole_coupling_size_MHz": 486, "highest_NQR_line_MHz": 104}, "Pd1": {"Vzz_1e21_V_per_m2": 10.4, "asymmetry": 0.25, "isotope": "105Pd", "quadrupole_coupling_size_MHz": 166, "highest_NQR_line_MHz": 49.2}, "Pd2": {"Vzz_1e21_V_per_m2": -5.17, "asymmetry": 0.23, "isotope": "105Pd", "quadrupole_coupling_size_MHz": 82.5, "highest_NQR_line_MHz": 24.5}, "Cu": {"Vzz_1e21_V_per_m2": -0.57, "asymmetry": 0.0, "Vzz_axis": "along c", "isotope": "63Cu", "quadrupole_coupling_size_MHz": 3.04, "highest_NQR_line_MHz": 1.52}}}, "ground_state": {"method": "r²SCAN", "program": "our DFT code", "energy_above_hull_meV_per_atom": 26, "magnetic_order": "none"}, "notes_on_the_results": {"notes": ["By Löwdin's projections, Cu's d orbitals hold 9.77 electrons, and dxy + dx²−y² − (dxz + dyz)/2 − dz² is −0.03, with z along the axis of Vzz. These counts move charge from anions to cations, so they compare only between sites with like neighbours, and to about 0.03 electron. A positive imbalance makes Vzz more positive, but uneven p orbitals, which aren't counted, often outweigh it.", "The gradient at Pd1 and Pd2 is what is left of large parts that cancel. In our repeats of gradients over 0.3 × 10²¹ V/m² that passed our other checks, our DFT code's and VASP's sizes differed by over a quarter at 3 of 36 sites of Pd and 12 of 55 of Pt.", "At Hf, Pd1 and Pd2, a coarser mesh of k-points may change the gradient by up to a quarter, or by 0.04 × 10²¹ V/m² where it is small."]}, "run_times": {"this_property": ["Our DFT code, r²SCAN single point with electric field gradients (8 atoms, 3,328 k-points): 27 s on 16 vCPUs (AMD EPYC).", "Our DFT code, r²SCAN single point with electric field gradients (8 atoms, 1,568 k-points): 48 s on 4 vCPUs (AMD EPYC).", "Our DFT code, r²SCAN single point (8 atoms, 784 k-points): 33 s on 4 vCPUs (AMD EPYC).", "Together these used 13 vCPU-minutes."]}}